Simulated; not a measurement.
{"formula": "K2BiWO4(PO4)", "space_group": "Ibca", "property": "relaxed structure and formation energy", "method": {"name": "r²SCAN", "program": "dft", "known_error": "On oxides and halides in our tests, it missed measured formation enthalpies by 0.07 eV per atom and volumes by 1% on average. Its competing phases and elements may have used any of our builds. Put on one zero, their energies agreed within 0.13 meV per atom in nine of ten, but about one magnetic run in fifty ended in another state."}, "notes": ["A learned potential took the relaxation's first steps, and DFT finished it. No distortion of lower symmetry was looked for, except any that an order of spins or orbitals brings, so the crystal may be unstable against one.", "The values with spin–orbit coupling rest on a further run, with no atom moved. All the others leave it out. In our tests on four compounds of Pb, formation energies lay 0.12 eV per atom below measured enthalpies on average without the coupling, and 0.03 below with it.", "The hull is built from a list of measured and predicted phases of these elements, in the same method. Most of those were relaxed by a learned potential and then loosely by DFT, which in a few left the potential's cell as it was.", "In our tests the cohesive energies of 22 transition metals missed by 0.4 eV per atom on average, and a compound carries its elements' errors in proportion.", "Without spin–orbit coupling, which lowers free atoms of Tl, Pb, Bi and Po, the cohesive energy is too high.", "A label such as O1 counts that element's sites, in the structure's order.", "Our list of phases has no other structure of this formula, so none was compared.", "With spin–orbit coupling a gap in r²SCAN is usually too narrow, so it needn't be nearer the real one than the gap without."], "caution": "Some of these results are doubtful; see the notes after them.", "values": {"formation_energy_eV_per_atom": -2.259, "energy_above_hull_meV_per_atom": 1, "cohesive_energy_eV_per_atom": 5.19, "band_gap_eV": 4.5, "gap_is_direct": false, "least_direct_gap_eV": 4.64, "density_g_per_cm3": 4.81, "volume_Å3_per_atom": 16.74, "magnetic_order": "none", "formation_energy_with_spin_orbit_eV_per_atom": -2.21, "band_gap_with_spin_orbit_eV": 3.95, "least_direct_gap_with_spin_orbit_eV": 4.04, "dimensions_of_bonding": 3, "is_polar": false, "nearest_neighbours_Å": {"P–O": 1.54, "W–O": 1.77, "Bi–O": 2.36, "K–O": 2.67}, "neighbours": {"K": "8 O at 2.67 to 3.24 Å", "Bi": "8 O at 2.36 to 2.55 Å", "W": "4 O (2 at 1.77 and 2 at 1.80 Å) [WO₄ tetrahedron]", "P": "4 O (2 at 1.54 and 2 at 1.55 Å)", "O1": "1 W at 1.77 Å and 3 K (1 at 2.67, 1 at 3.05 and 1 at 3.22 Å)", "O2": "1 P at 1.55 Å, 2 Bi at 2.36 and 2.55 Å and 1 K at 3.01 Å", "O3": "1 W at 1.80 Å, 1 Bi at 2.42 Å (W–O–Bi 134°) and 2 K at 2.99 and 3.24 Å", "O4": "1 P at 1.54 Å, 1 Bi at 2.45 Å and 2 K at 2.72 and 2.76 Å"}, "shortest_distances_of_other_pairs_Å": {"K–P": 3.44, "K–Bi": 3.84, "Bi–W": 3.9, "K–W": 3.94}, "lowest_mixture_of_other_formulas": [{"formula": "K3Bi2(PO4)3", "space_group": "C2/c", "share_of_atoms": 0.513, "formation_energy_eV_per_atom": -2.26, "structure_is_from": "the Materials Project"}, {"formula": "K2W2O7", "space_group": "P2_1/c", "share_of_atoms": 0.282, "formation_energy_eV_per_atom": -2.396, "structure_is_from": "the Materials Project"}, {"formula": "Bi2WO6", "space_group": "Pca2_1", "share_of_atoms": 0.115, "formation_energy_eV_per_atom": -1.844, "structure_is_from": "the Materials Project"}, {"formula": "K2WO4", "space_group": "C2/m", "share_of_atoms": 0.09, "formation_energy_eV_per_atom": -2.372, "structure_is_from": "the Materials Project"}], "energy_above_that_mixture_meV_per_atom": 1}, "measured": ["Measured at an unlisted temperature: a = 7.028 Å, b = 12.476 Å and c = 19.725 Å (Zatovsky et al., Acta Crystallographica E, 2006; COD 2210404). The relaxed volume is 0.7% larger. In the measured cell, the relaxed fractional coordinates put every atom within 0.05 Å of its measured place.", "Measured: volume 16.63 Å³/atom (293 K, diffraction)."], "structure": {"cell": {"a": 7.059, "b": 12.482, "c": 19.764}, "sites": [["K", "16f", 0.0318, 0.0788, 0.1557], ["Bi", "8d", 0.25, 0.3297, 0], ["W", "8e", 0, 0.25, 0.3316], ["P", "8d", 0.25, 0.0726, 0], ["O", "16f", 0.0599, 0.1379, 0.7813], ["O", "16f", 0.0811, 0.15, 0.0111], ["O", "16f", 0.2037, 0.2178, 0.3825], ["O", "16f", 0.2232, 0.0004, 0.5618]], "relaxed_in": "r²SCAN", "before_relaxation": {"source": "a measured one from the Crystallography Open Database", "space_group": "Ibca", "cell": {"a": 7.028, "b": 12.476, "c": 19.725}, "sites": [["K", "16f", 0.0331, 0.0794, 0.156], ["Bi", "8d", 0.25, 0.3313, 0], ["W", "8e", 0, 0.25, 0.3313], ["P", "8d", 0.25, 0.0733, 0], ["O", "16f", 0.0649, 0.1391, 0.7806], ["O", "16f", 0.0822, 0.15, 0.0117], ["O", "16f", 0.2026, 0.2172, 0.3813], ["O", "16f", 0.2233, 0.0005, 0.5619]]}}, "notes_on_the_results": {"notes": ["Through its 8 O, Bi shares edges with 2 Bi and 2 P, and corners with 2 W and 2 P. Through its 4 O, W shares corners with 2 Bi. Through its 4 O, P shares edges with 2 Bi, and corners with 2 Bi. That count leaves out K.", "The formation energy is relative to bcc K, rhombohedral Bi, bcc W, black P (measured enthalpies usually start from red P or else from white P, which lies higher) and O₂ molecules.", "The relaxed crystal is itself among the listed phases, one from the Materials Project, and the Materials Project or the COD lists a sample in its space group.", "No moments survive from a start with parallel spins.", "The band gap is indirect, from a point near k = (0.45, 0.04, 0.05) to the zone-boundary point k = (0, 0, 1). The least direct gap lies at the zone-boundary point k = (0, 0, 1). Here k is in the reciprocal axes of the conventional cell.", "Its band edges weren't searched for again with spin–orbit coupling, so its gap with that may be too wide.", "Without spin–orbit coupling, a wide gap in r²SCAN of an oxide of Bi is typically within about 10% of the measured edge of absorption."]}, "run_times": {"relaxation_and_ground_state": ["The learned potential PET-MAD, first guess at the structure, which DFT may not use (52 atoms): 16 s on 4 vCPUs (AMD EPYC).", "r²SCAN single point, 2 runs (52 atoms): 17 s (16 k-points, spin-polarised) and 18 s (48 k-points) on 16 vCPUs (AMD EPYC).", "r²SCAN single point (52 atoms, 9 k-points): 17 s on 4 vCPUs (AMD EPYC).", "r²SCAN relaxation (52 atoms, 16 k-points, 6 steps): 24 s on 16 vCPUs (AMD EPYC).", "r²SCAN single point with band energies, 3 runs (52 atoms, 16 k-points): from 18 s (bands at 17 k-points) to 27 s (bands at 30 k-points) on 16 vCPUs (AMD EPYC), summing to 71 s.", "r²SCAN+SOC single point with band energies (52 atoms, 9 k-points, bands at 12 k-points): 48 s on 16 vCPUs (AMD EPYC).", "Together these used 50 vCPU-minutes."]}}